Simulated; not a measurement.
{"formula": "HfZr2Ni4Sb4", "space_group": "I-42m", "property": "effective masses", "method": {"name": "r²SCAN without spin–orbit coupling or phonons, as the bare bands' conductivity masses, averaged over each edge's carriers at 300 K", "program": "The DFT code and BoltzTraP2 26.3.1", "known_error": "We have no test on the edges of a gap that may lie between d levels, whose masses depend strongly on the functional."}, "notes": ["A carrier's mass is the harmonic mean over directions.", "The distance to the next band is the least at one k-point, among the states within 0.1 eV of the edge.", "Spin–orbit coupling on its heavy atoms can change the masses markedly.", "Coordinates of k are in the reciprocal axes of the conventional cell."], "caution": "The crystal's structure or ground state is in some doubt; see the notes after the results.", "values": {"electron_mass_mₑ": 0.84, "electron_masses_by_direction_mₑ": {"in the ab plane": 1.3, "along c": 0.5}, "electron_density_of_states_mass_mₑ": 2.1, "effective_density_of_conduction_states_at_300_K_per_cm3": 7.6e+19, "conduction_bottom_at": "near k = (0.07, 0, 1)", "distance_to_the_next_conduction_band_eV": 0.0, "hole_mass_mₑ": 0.8, "hole_masses_by_direction_mₑ": {"in the ab plane": 0.58, "along c": 3.6}, "hole_density_of_states_mass_mₑ": 2.7, "effective_density_of_valence_states_at_300_K_per_cm3": 1.1e+20, "valence_top_at": "zone-boundary point k = (0.5, 0.5, 0)", "distance_to_the_next_valence_band_eV": 0.0}, "structure": {"cell": {"a": 6.059, "c": 11.991}, "sites": [["Hf", "2a", 0, 0, 0], ["Zr", "4d", 0, 0.5, 0.25], ["Ni", "8i", 0.239, 0.239, 0.1283], ["Sb", "4c", 0, 0.5, 0], ["Sb", "4e", 0, 0, 0.2624]], "relaxed_in": "r²SCAN", "starting_structure": "a calculated one from the Open Quantum Materials Database"}, "ground_state": {"method": "r²SCAN", "program": "dft", "energy_above_hull_meV_per_atom": 1, "magnetic_order": "none"}, "notes_on_the_results": {"notes": ["The remaining notes are on the crystal's structure and ground state.", "Without spin–orbit coupling, a narrow gap in r²SCAN of a compound of Sb, Te, Hg or Tl can be too wide as well as too narrow."]}, "run_times": {"this_property": ["r²SCAN single point with band energies, 2 runs (11 atoms, 5×5×5 k-mesh): 11 s (bands at 1 k-point) and 24 s (bands at 30 k-points) on 4 vCPUs (AMD EPYC).", "r²SCAN single point with band energies, 5 runs (11 atoms, 5×5×5 k-mesh): from 22 s (bands at 190 k-points) to 39 s (bands at 320 k-points) on 16 vCPUs (AMD EPYC), summing to 2.5 min.", "BoltzTraP2, band interpolation and Boltzmann transport (11 atoms, 8 bands, 678 irreducible k-points): 23 s on 4 vCPUs (AMD EPYC).", "Together these used 43 vCPU-minutes."]}}